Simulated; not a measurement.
{"formula": "Sc8IrAl2", "space_group": "Immm", "property": "a calculation that gave no result", "of": {"calculation": "magnetocrystalline anisotropy", "settings": {"functional": "r2SCAN", "self-consistent": false}}, "method": {"name": "magnetocrystalline anisotropy, for the crystal as relaxed in r²SCAN", "program": "dft"}, "notes": ["The remaining notes are on the crystal's structure and ground state.", "r²SCAN can give a metal moments that are too large, or that the real one lacks, and can choose the wrong order."], "structure": {"cell": {"a": 4.943, "b": 6.508, "c": 14.715}, "sites": [["Sc", "4g", 0, 0.2493, 0], ["Sc", "4i", 0, 0, 0.1879], ["Sc", "8l", 0, 0.2367, 0.3676], ["Ir", "2b", 0, 0.5, 0.5], ["Al", "4j", 0.5, 0, 0.3142]], "relaxed_in": "r²SCAN", "starting_structure": "a calculated one from the Alexandria database"}, "ground_state": {"method": "r²SCAN", "program": "dft", "energy_above_hull_meV_per_atom": 54, "magnetic_order": "ferromagnetic"}, "notes_on_the_results": {"notes": ["The anisotropy is not settled, since the spins' response to spin–orbit coupling could not be solved."]}, "run_times": {"this_calculation": ["r²SCAN single point with force-theorem magnetic anisotropy, stopped by an error (11 atoms, 243 k-points, spin-polarised): 41 s on 16 vCPUs (AMD EPYC)."]}}